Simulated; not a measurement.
{"step": "HfH(NH2)CpCl* → HfH(NH2)(Cp)* + Cl*", "abbreviations": {"Cp": "cyclopentadienyl, C5H5"}, "face": "HfN(100)", "about": "Part of a network of reactions for the thermal atomic layer deposition of HfN on itself. The slab was cut from the crystal at rev-vdW-DF2's lattice (a = 4.529 Å), and is 6.9 Å thick, with its lowest 50% of atoms held and Hf and N outermost. In rev-vdW-DF2 it had the lowest surface energy of 6 endings with the film's own formula, of 6 low-index faces that aren't polar, each in its smallest cell. In rev-vdW-DF2's tests of this slab with Cl, CO and an adatom, a finer k-mesh than the energies' moved an energy of adsorption by up to 0.02 eV (1.1%), a wider cell (where the site was the same) by 0.01 eV (0.6%), and more held layers by 0.07 eV (3.0%), where the percentages are of those energies' mean size. Its low work function can bring the program's warning of density in the vacuum, but 7.5 Å more vacuum moved the energies of NH₃, NH₂ and Br by at most 0.001 eV (0.1% of their binding). Vibrations are taken on a rigid slab, so by the reduced mass the stretch of a bond to one of its N, other than H's, can be a quarter or more too low.", "method": "Plane-wave PAW DFT in our DFT code. rev-vdW-DF2 made the structures and vibrations, from starts that learned potentials proposed, and r²SCAN+rVV10, optB88-vdW and RPBE are single points on those structures. optB88-vdW is close kin to rev-vdW-DF2, so their agreement shows little, and RPBE has no dispersion, so it binds large fragments too weakly. A star marks what is adsorbed. Each fragment is alone in its cell on a clean face, where a film that grows is crowded and rough. Energies are electronic, with no zero-point energy unless they say so. The slab is Hf40N40, with its lowest 40 atoms held, in a cell of 1.03 nm² by 25 Å, with a dipole correction. Its k-mesh is 2×2 shifted for structures and 3×3 for energies, which are extrapolated from a Gaussian smearing of 0.2 eV. Each energy had a search for lower electronic states. rev-vdW-DF2's also tested for a magnet, and the other methods have spin only where it found one. Wavenumbers are with the slab held still, so by the reduced mass the stretch of a bond to one of its atoms is too low, by up to about half where that atom is much the lighter. Reactants and products are each at their lowest found, and apart, from runs that aren't among those timed here. Atoms count as bonded within 1.22 times the sum of their covalent radii plus 0.1 Å, and hollows of different stacking aren't told apart.", "search": "The learned potential PET-MAD began 18 scans and 40 guesses with the bonds half made, and refined the lowest, which it also tried at 24 other places. Another learned potential climbed from 32 copies of the lowest tops. DFT tried 1 of the lowest paths, and a lower one may exist. Moves between sites and conformers are taken to be faster than the step. One calculator jumped between all these structures, which is the likely cause of any warning on its trajectory's energy.", "known_errors": ["Against 15 barriers of small molecules on Ru, Rh, Ir and NiAl, derived from measurements (three are those of functionals that match molecular beams, one of them RPBE), the mean absolute error was 0.41 eV (46% of the mean size) in rev-vdW-DF2, 0.50 (55%) in r²SCAN+rVV10, 0.35 (39%) in optB88-vdW and 0.16 (18%) in RPBE. On average rev-vdW-DF2 put the 7 from the gas 0.56 eV (77%) too low, the 5 splittings on the surface 0.29 eV (31%) too low and the 3 recombinations 0.28 eV (22%) too high. In rev-vdW-DF2, 29 differences between them of over 0.2 eV (0.87 on average) were 58% off, and 86% had the right sign. So rev-vdW-DF2 missed our pass mark (0.2 eV and 25%, with differences under 50% off and 85% right in sign). RPBE met it. Trends between faces are barely tested. No measured case had a halogen, a precursor or a large ligand, or was on Mo or a silicide.", "In all 26 whole reactions that were checked against tabulated enthalpies (of metal halides, carbonyls and RuO₄), all four methods put the way from the gaseous precursor to the film too far uphill, by a mean 1.6 to 1.9 eV a molecule (47% to 57% of the mean size). Their spread doesn't show this error, and how it's shared among the steps is unknown.", "A random 162 steps were searched again on PET-MAD alone, about three times as hard and from another seed. In rev-vdW-DF2 its top was over 0.1 eV lower (about 14% of a typical barrier) in 24, and that much higher in 11. Only 10 of the lower ones were converged saddles that lead to the products, and those were at most 0.5 eV lower.", "As a test of the program alone, VASP made r²SCAN+rVV10 single points on the same structures for 1099 steps of smaller fragments without spin. Its barriers differed from our DFT code's by a mean 0.004 eV (0.6% of their mean size), and by at most 0.03."], "outcome": "The top is a saddle that was converged on DFT's forces, with a negative curvature along its mode. DFT relaxations from its two sides gave the structures before and after it. Those could stop at 0.05 eV/Å, so either may be a shelf and no true minimum.", "top_above_the_reactants_eV": {"rev-vdW-DF2": 0.38, "r²SCAN+rVV10": 0.38, "optB88-vdW": 0.36, "RPBE": 0.38, "range": "0.02 eV, 5% of their mean size (0.02 eV without RPBE)"}, "reaction_energy_eV": {"rev-vdW-DF2": 0.31, "r²SCAN+rVV10": 0.24, "optB88-vdW": 0.27, "RPBE": 0.04, "range": "0.27 eV, 126% of their mean size (0.07 eV without RPBE)", "signs": "agree"}, "rates": {"about": "By transition-state theory, at kT/h over the highest in free energy of the top and the two sides, with no tunnelling, diffusion or count of equivalent paths. Where two fragments meet, a constant is per site, and is to be multiplied by both coverages. The adsorbate's atoms vibrate harmonically on a rigid slab, with imaginary modes and those under 50 cm⁻¹ raised to that, which understates the entropy of what is loosely bound.", "°C": [200, 300, 400], "forward": {"rev-vdW-DF2_zero_point_change_to_the_top_eV": -0.03, "rev-vdW-DF2_prefactor_over_the_top_at_300_°C_per_s": "5.0e+12", "log10_rate_constant_per_s": {"rev-vdW-DF2": [9.0, 9.7, 10.1], "r²SCAN+rVV10": [8.9, 9.6, 10.1], "optB88-vdW": [9.1, 9.8, 10.3], "RPBE": [9.0, 9.6, 10.1], "range": [0.2, 0.2, 0.2], "range_without_RPBE": [0.2, 0.2, 0.2]}}, "backward": {"rev-vdW-DF2_zero_point_change_to_the_top_eV": 0.02, "rev-vdW-DF2_prefactor_over_the_top_at_300_°C_per_s": "6.4e+11", "log10_rate_constant_per_s": {"rev-vdW-DF2": [10.9, 11.0, 11.2], "r²SCAN+rVV10": [10.1, 10.4, 10.6], "optB88-vdW": [10.7, 10.9, 11.0], "RPBE": [8.0, 8.7, 9.1], "range": [2.9, 2.3, 2.1], "range_without_RPBE": [0.8, 0.6, 0.6]}}}, "in_rev-vdW-DF2": {"apart": {"HfH(NH2)CpCl*": "Hf to 4 Hf and 1 N; Cl to 1 Hf; H to 1 Hf; N to 1 Hf", "HfH(NH2)(Cp)*": "Hf to 4 Hf and 1 N; H to 1 Hf; N to 1 Hf", "Cl*": "Cl to 1 Hf"}, "along_the_path": {"before": {"eV_against_the_top_on_the_structures_mesh": -0.36, "parting_Hf1–Cl12_Å": 2.62, "bonded": "Hf to 4 Hf and 1 N; Cl to 1 Hf; H to 1 Hf; N to 1 Hf"}, "top": {"eV_against_the_top_on_the_structures_mesh": 0.0, "parting_Hf1–Cl12_Å": 3.46, "bonded": "Hf to 4 Hf and 1 N; C to 1 Hf; Cl to 2 Hf; H to 1 Hf; N to 1 Hf"}, "after": {"eV_against_the_top_on_the_structures_mesh": -0.19, "parting_Hf1–Cl12_Å": 4.92, "bonded": "Hf to 4 Hf and 1 N; Cl to 1 Hf; H to 1 Hf; N to 1 Hf"}}, "at_the_top": {"bonds_to_the_slab_Å": {"Hf1–N(s)": [2.19], "Hf1–Hf(s)": [3.15, 3.17, 3.18, 3.2], "C2–Hf(s)": [2.85], "Cl12–Hf(s)": [2.73, 2.93], "H13–Hf(s)": [2.03], "N14–Hf(s)": [2.28]}, "own_bonds_Å": {"Hf1–C2": 2.48, "Hf1–C4": 2.45, "C2–C4": 1.44, "Hf1–C6": 2.47, "C4–C6": 1.42, "Hf1–C8": 2.52, "C6–C8": 1.43, "Hf1–C10": 2.52, "C2–C10": 1.43, "C8–C10": 1.42, "Hf1–H13": 1.92, "Hf1–N14": 2.19}, "bader_charge_e": -0.9, "bader_charges_e": {"Hf1": 1.73, "C2": -0.28, "C4": -0.17, "C6": -0.16, "C8": -0.15, "C10": -0.12, "Cl12": -0.75, "N14": -1.33}, "work_function_eV": {"clean": 2.87, "with_it": 3.05}, "d_band_centre_of_the_bonded_atoms_when_clean_eV": 1.44, "largest_move_of_a_slab_atom_Å": 0.17, "wavenumbers_cm-1": "47i 62 72 80 92 96 114 137 148 195 263 267 297 344 461 480 582 592 603 624 680 746 764 797 815 828 854 882 970 990 1036 1048 1096 1117 1230 1330 1345 1401 1407 1467 1471 2978 3126 3132 3140 3148 3340 3419", "structure_Å": "Hf1 0.00 0.00 2.16; C2 -1.00 -2.18 2.79; H3 -1.50 -2.94 2.18; C4 0.38 -2.19 3.19; H5 1.15 -2.85 2.79; C6 0.54 -1.24 4.23; H7 1.48 -1.00 4.73; C8 -0.73 -0.64 4.48; H9 -0.94 0.14 5.22; C10 -1.67 -1.22 3.60; H11 -2.73 -0.96 3.54; Cl12 3.42 -0.50 2.35; H13 -1.68 0.91 1.94; N14 0.99 1.95 2.27; H15 0.47 2.71 2.72; H16 1.92 1.92 2.70; Hf(s) -2.08 1.05 -0.04; Hf(s) 1.03 2.08 -0.01; Hf(s) 2.08 -0.99 0.02; Hf(s) -1.02 -2.03 -0.06; N(s) 0.00 0.06 -0.03; Hf(s) 5.01 0.02 -0.06"}}, "run_times": ["a search for a fragment's poses with the learned potential PET-MAD (96 atoms): 472 s on 16 vCPUs (Intel Xeon).", "a search for a step's saddles with the learned potential PET-MAD (96 atoms): 693 s on 16 vCPUs (AMD EPYC).", "rev-vdW-DF2 search for a saddle and its ends in our DFT code, with the learned potential PET-MAD choosing the steps (96 atoms): 584 s on 16 vCPUs (AMD EPYC).", "rev-vdW-DF2 relaxation of a slab in our DFT code (80 atoms): 41 s on 16 vCPUs (AMD EPYC).", "rev-vdW-DF2 single point on a slab in our DFT code, with a search for lower electronic states, 3 runs (80 to 96 atoms): 50 to 641 s each on 16 vCPUs (AMD EPYC, Intel Xeon).", "r²SCAN+rVV10 single point on a slab in our DFT code, with a search for lower electronic states, 2 runs (80 to 96 atoms): 185 to 193 s each on 16 vCPUs (AMD EPYC).", "optB88-vdW single point on a slab in our DFT code, with a search for lower electronic states, 2 runs (80 to 96 atoms): 68 to 145 s each on 16 vCPUs (AMD EPYC).", "RPBE single point on a slab in our DFT code, with a search for lower electronic states, 2 runs (80 to 96 atoms): 60 to 193 s each on 16 vCPUs (AMD EPYC, Intel Xeon).", "searches for saddles and their ends with a learned potential, and not DFT (96 atoms): 29 s on one shared H100.", "rev-vdW-DF2 force constants of an adsorbate by finite differences in our DFT code, 3 runs (96 atoms): 841 to 1,832 s each on 16 vCPUs (AMD EPYC, Intel Xeon)."]}